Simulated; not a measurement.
{"formula": "Ba6PdN2", "space_group": "C2/m", "property": "orbital make-up of the electronic states", "method": {"name": "r²SCAN+rVV10, with Löwdin's projections of the states", "program": "our DFT code", "known_error": "In our tests on 61 crystals, our DFT code and VASP agreed within 0.05 eV on a centre and 1 point on a share nine times in ten, but another choice of orbitals often changes a share by 10 to 60% of itself, and typically moves a centre by 0.1 eV, or by 0.3 for an early metal's d and 0.7 for a metal's p."}, "notes": ["Our DFT code projects the states on free atoms' orbitals, made orthogonal by Löwdin's method, and our own script averages over energy, so counts and shares are approximate."], "caution": "Some of these results are doubtful; see the notes after them.", "structure": {"cell": {"a": 15.244, "b": 4.804, "c": 10.171, "beta": 103.33}, "sites": [["Ba", "4i", 0.1102, 0, 0.736], ["Ba", "4i", 0.1793, 0, 0.3919], ["Ba", "4i", 0.3659, 0, 0.8961], ["Pd", "2a", 0, 0, 0], ["N", "4i", 0.2525, 0, 0.6595]], "relaxed_in": "r²SCAN+rVV10", "starting_structure": "a calculated one from the Alexandria database"}, "values": {"filled_shells": null, "shares_at_the_fermi_level_percent": null}, "ground_state": {"method": "r²SCAN+rVV10", "program": "our DFT code", "energy_above_hull_meV_per_atom": 103, "magnetic_order": "ferromagnetic", "kind_of_order_is_decided_in_this_method": false}, "notes_on_the_results": {"notes": ["A run for this analysis departs from the ground state's: a moment differs by 0.29 μB. So one of the two isn't converged, or they are in different states. For that reason its figures, which follow, don't count as the crystal's values. Filled states per atom, of the shells that this analysis covers, with their centre, and in brackets their mean energies around the 10% and the 90% mark: Ba 5p, 6.0 electrons at −13.92 eV (−14.68 to −12.82); Pd 4d, 9.7 electrons at −2.62 eV (−2.77 to −2.37); N 2p, 4.7 electrons at −1.79 eV (−2.31 to −1.27). Energies are from the Fermi level, and states are counted down to −12 eV, or −17 for Ba 5p. A shell may have gaps between its marks, and a little weight in a distant band can pull either one far out.", "A run for this analysis departs from the ground state's: a moment differs by 0.29 μB. So one of the two isn't converged, or they are in different states. For that reason its figures, which follow, don't count as the crystal's values. States at the Fermi level, per eV and per atom of each element: Ba 5d 0.373, Pd 4d 0.035 and N 2p 0.099. So the states there are 63% Ba 5d, 1% Pd 4d, 6% N 2p and 30% in other orbitals. The d shell of Ba is wide enough to take in part of its neighbours' states, so its share can be too high. All the states, of both spins, per eV and atom: 0.395 at the Fermi level. Below it they average 0.538 over 0.3 eV and 0.522 over 1.5 eV, and above it 0.448 and 0.852. Within 1.5 eV of the Fermi level, and averaged over about 0.1 eV, that density is highest (1.45) at the lower end of that range. It is lowest (0.25) at −0.85 eV.", "The remaining notes are on the crystal's structure and ground state.", "The magnetic order is undecided, since no order with opposed spins was tried. DFT often gives a metal weak moments that the real one lacks, so this one's may not be real."]}, "run_times": {"this_property": ["Our DFT code, r²SCAN+rVV10 single point with density of states, 4 runs (9 atoms, 1,575-point k-mesh for the density of states, spin-polarised): from 2.7 min (256 k-points) to 6.1 min (864 k-points) on 16 vCPUs (AMD EPYC), summing to 17 min.", "Of these, the runs added for the analysis of the shells (methods run: r²SCAN+rVV10) used 2.1 vCPU-hours.", "Of these, the runs added for the analysis of the Fermi level (methods run: r²SCAN+rVV10) used 2.6 vCPU-hours.", "A calculation may also rest on runs that weren't added for it."]}}